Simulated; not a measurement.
{"formula": "CuAu3In", "space_group": "Pmmn", "property": "Bader charges", "method": {"name": "r²SCAN, with Bader's analysis of the density", "program": "our DFT code", "known_error": "In our tests on over 100 crystals, our DFT code's and VASP's mean charges of an element differed by 0.01 e in the median, and by about 0.3 e at most, in perchlorates, where our DFT code's match a calculation with all the electrons."}, "notes": ["Sites are numbered by element in the order of the structure's list, and are given only where an element's atoms differ by 0.05 e or more.", "A Bader charge is not an oxidation state: in a salt it's usually smaller, and in an alloy it also counts how the atoms share the space.", "Our own script averages the atoms' charges, and gives any maximum of the density on a bond between two like atoms of a non-metal or metalloid to those atoms.", "Electrons between the atoms, as in an electride, count as an atom's unless the density has a maximum there.", "The values leave out spin–orbit coupling."], "values": {"mean_charges_e": {"Cu": 0.36, "Au": -0.4, "In": 0.83}, "charges_of_unlike_sites_e": {"Au1": -0.28, "Au2": -0.46}, "mean_basin_volumes_Å3": {"Cu": 12.3, "Au": 20.3, "In": 18.7}}, "structure": {"origin_choice": 2, "cell": {"a": 4.198, "b": 5.518, "c": 7.929}, "sites": [["Cu", "2a", 0.25, 0.25, 0.1256], ["Au", "2b", 0.25, 0.75, 0.0672], ["Au", "4e", 0.25, 0.5004, 0.7421], ["In", "2b", 0.25, 0.75, 0.4358]], "relaxed_in": "r²SCAN", "starting_structure": "a calculated one from the Alexandria database"}, "ground_state": {"method": "r²SCAN", "program": "our DFT code", "energy_above_hull_meV_per_atom": 52, "magnetic_order": "none"}, "notes_on_the_results": {"notes": ["The remaining notes are on the crystal's structure and ground state.", "Another structure of this formula, one from Alexandria in space group P2_1/c, lies 22 meV per atom below the crystal."]}, "run_times": {"this_property": ["Our DFT code, r²SCAN single point with Bader charges (10 atoms, 490 k-points): 83 s on 4 vCPUs (Intel Xeon)."]}}